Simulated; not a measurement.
{"formula": "Ba3NiOs2O9", "space_group": "P-3m1", "property": "Bader charges", "method": {"name": "r²SCAN+U (U = 2.4 eV on Ni), with Bader's analysis of the density", "program": "our DFT code", "known_error": "In our tests on over 100 crystals, our DFT code's and VASP's mean charges of an element differed by 0.01 e in the median, and by about 0.3 e at most, in perchlorates, where our DFT code's match a calculation with all the electrons."}, "notes": ["A Bader charge is not an oxidation state: in a salt it's usually smaller, and in an alloy it also counts how the atoms share the space.", "Our own script averages the atoms' charges, and gives any maximum of the density on a bond between two like atoms of a non-metal or metalloid to those atoms.", "The values leave out spin–orbit coupling.", "The remaining notes are on the crystal's structure and ground state.", "With spin–orbit coupling a gap in r²SCAN+U is usually too narrow, so it needn't be nearer the real one than the gap without.", "The magnetic orders were compared without spin–orbit coupling, which is strong on Os, and can change which is lowest.", "r²SCAN+U can choose the wrong magnetic order, or give one to a crystal that really has none."], "caution": "The crystal's structure or ground state is in some doubt; see the notes after the results.", "values": {"mean_charges_e": {"Ba": 1.6, "Ni": 1.41, "Os": 2.27, "O": -1.19}, "mean_basin_volumes_Å3": {"Ba": 20.6, "Ni": 8.7, "Os": 10.5, "O": 11.6}}, "structure": {"cell": {"a": 5.695, "c": 6.987}, "sites": [["Ba", "1a", 0, 0, 0], ["Ba", "2d", "1/3", "2/3", 0.3419], ["Ni", "1b", 0, 0, 0.5], ["Os", "2d", "1/3", "2/3", 0.8336], ["O", "3e", 0.5, 0, 0], ["O", "6i", 0.1726, 0.8274, 0.6758]], "relaxed_in": "r²SCAN+U (U = 2.4 eV on Ni)", "starting_structure": "a calculated one, made by putting other elements into a structure from the Materials Project or the Crystallography Open Database and relaxing it with the learned potential PET-OMat"}, "ground_state": {"method": "r²SCAN+U", "program": "our DFT code", "energy_above_hull_meV_per_atom": 0, "magnetic_order": "antiferromagnetic"}, "notes_on_the_results": {"notes": ["The remaining notes are on the crystal's structure and ground state.", "The ground state's band edges weren't searched for again with spin–orbit coupling, so its gap with that may be too wide.", "The crystal has moments on Os, which has no U, and in our tests on such compounds the gap in r²SCAN+U was typically a third of HSE06's."]}, "run_times": {"this_property": ["Our DFT code, r²SCAN+U single point with Bader charges (30 atoms, 144 k-points, spin-polarised): 31 s on 16 vCPUs (AMD EPYC)."]}}